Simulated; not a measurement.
{"formula": "K5Ce2(SO4)6·H2O", "space_group": "Cc", "property": "Bader charges", "method": {"name": "r²SCAN+U (U = 1 eV on Ce), with Bader's analysis of the density", "program": "our DFT code", "known_error": "In our tests on over 100 crystals, our DFT code's and VASP's mean charges of an element differed by 0.01 e in the median, and by about 0.3 e at most, in perchlorates, where our DFT code's match a calculation with all the electrons."}, "notes": ["Sites are numbered by element in the order of the structure's list, and are given only where an element's atoms differ by 0.05 e or more.", "A Bader charge is not an oxidation state: in a salt it's usually smaller, and in an alloy it also counts how the atoms share the space.", "Our own script averages the atoms' charges, and gives any maximum of the density on a bond between two like atoms of a non-metal or metalloid to those atoms.", "Electrons between the atoms, as in an electride, count as an atom's unless the density has a maximum there.", "The remaining notes are on the crystal's structure and ground state.", "r²SCAN+U can choose the wrong magnetic order, or give one to a crystal that really has none."], "caution": "The crystal's structure or ground state is in some doubt; see the notes after the results.", "structure": {"cell": {"a": 17.702, "b": 7.011, "c": 19.369, "beta": 111.65}, "sites": [["K", "4a", 0, 0.0704, 0], ["K", "4a", 0.064, 0.3916, 0.3531], ["K", "4a", 0.2191, 0.3637, 0.0402], ["K", "4a", 0.2816, 0.1323, 0.4619], ["K", "4a", 0.4362, 0.0947, 0.1668], ["Ce", "4a", 0.1473, 0.0735, 0.7348], ["Ce", "4a", 0.3504, 0.4326, 0.7661], ["H", "4a", 0.0538, 0.3953, 0.5227], ["H", "4a", 0.4719, 0.0908, 0.9584], ["S", "4a", 0.0678, 0.0997, 0.8557], ["S", "4a", 0.1352, 0.4199, 0.1704], ["S", "4a", 0.2211, 0.1138, 0.6091], ["S", "4a", 0.2789, 0.39, 0.8928], ["S", "4a", 0.3621, 0.076, 0.3295], ["S", "4a", 0.4305, 0.4116, 0.6456], ["O", "4a", 0.0033, 0.0269, 0.6525], ["O", "4a", 0.0186, 0.3257, 0.4796], ["O", "4a", 0.0536, 0.2309, 0.7915], ["O", "4a", 0.096, 0.2034, 0.9256], ["O", "4a", 0.0936, 0.3797, 0.0915], ["O", "4a", 0.1063, 0.3916, 0.6869], ["O", "4a", 0.1177, 0.2729, 0.2177], ["O", "4a", 0.1312, 0.0363, 0.3506], ["O", "4a", 0.1473, 0.014, 0.6119], ["O", "4a", 0.1991, 0.266, 0.5546], ["O", "4a", 0.2249, 0.4237, 0.1898], ["O", "4a", 0.2235, 0.4757, 0.4074], ["O", "4a", 0.2405, 0.3125, 0.8145], ["O", "4a", 0.2585, 0.191, 0.6876], ["O", "4a", 0.2729, 0.0722, 0.3116], ["O", "4a", 0.2768, 0.022, 0.0958], ["O", "4a", 0.3032, 0.2383, 0.9477], ["O", "4a", 0.3517, 0.492, 0.8887], ["O", "4a", 0.3663, 0.4543, 0.1502], ["O", "4a", 0.3784, 0.2213, 0.2808], ["O", "4a", 0.3914, 0.1122, 0.8133], ["O", "4a", 0.4032, 0.3047, 0.5765], ["O", "4a", 0.405, 0.1193, 0.408], ["O", "4a", 0.4461, 0.2835, 0.711], ["O", "4a", 0.4939, 0.4883, 0.8478]], "relaxed_in": "r²SCAN+U (U = 1 eV on Ce)", "starting_structure": "a calculated one from the Materials Project"}, "values": {"mean_charges_e": {"K": 0.9, "Ce": 2.51, "H": 0.61, "S": 4.08, "O": -1.41}, "charges_of_unlike_sites_e": {"O1": -1.42, "O2": -1.23, "O3": -1.42, "O4": -1.43, "O5": -1.42, "O6": -1.41, "O7": -1.41, "O8": -1.41, "O9": -1.39, "O10": -1.42, "O11": -1.41, "O12": -1.43, "O13": -1.4, "O14": -1.41, "O15": -1.41, "O16": -1.43, "O17": -1.43, "O18": -1.39, "O19": -1.41, "O20": -1.41, "O21": -1.41, "O22": -1.43, "O23": -1.42, "O24": -1.41, "O25": -1.42}, "mean_basin_volumes_Å3": {"K": 19.3, "Ce": 15.8, "H": 2.1, "S": 3.5, "O": 15.9}}, "ground_state": {"method": "r²SCAN+U", "program": "our DFT code", "energy_above_hull_meV_per_atom": 0, "magnetic_order": "ferromagnetic", "kind_of_order_is_decided_in_this_method": false}, "notes_on_the_results": {"notes": ["The remaining notes are on the crystal's structure and ground state.", "The magnetic order is undecided, since the lowest states are too close to rank with confidence.", "The ground state's Fermi level lies less than 0.1 eV above a gap of about 1.1 eV, with 2 electrons between them for every 80 atoms, and less than 0.1 eV below a gap of about 1.1 eV, with 2 holes between them for every 80 atoms.", "The crystal comes out as a metal with its U, which suits insulators: a U favours moments, and an order of charges or orbitals that would open a gap can be missed."]}, "run_times": {"this_property": ["Our DFT code, r²SCAN+U single point with Bader charges (80 atoms, 108 k-points, spin-polarised): 39 min on 32 vCPUs (Intel Xeon)."]}}